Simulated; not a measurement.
{"formula": "Gd2GeO5", "space_group": "P2_1/c", "property": "Raman spectrum", "method": {"name": "harmonic modes at Γ, from force constants by displacements in r²SCAN, and Raman tensors by perturbation theory in PBEsol, with Placzek's formula for a powder's areas at 532 nm and 300 K, off resonance", "program": "The DFT code, with our own scripts for the modes, their symmetries and their areas", "known_error": "In our tests on 11 magnets with a gap, ten of them with a U, half of 62 measured Raman lines were met within 1.2%, and nine in ten within 3.8%."}, "notes": ["Strongest means of largest area. Widths aren't calculated, and a narrow line may stand taller.", "At third order the DFT code takes a magnet only in a GGA without a U, whose gap is usually far too narrow, and the response may then be several times too large. So the lines' areas, the permittivity and any longitudinal frequency are unsettled, and nothing that rests on them counts as a value.", "Only a few kinds of bond are examined in naming a mode's motion, so it may also stretch others.", "Scattering by magnons is left out.", "The remaining notes are on the crystal's structure and ground state.", "The gap in r²SCAN is typically 20 to 30% too narrow, by our tests.", "r²SCAN can choose the wrong magnetic order, or give one to a crystal that really has none."], "caution": "The crystal's structure or ground state is in some doubt; see the notes after the results.", "values": {"lines_allowed_by_symmetry": 48, "strongest_line_cm-1": null, "strongest_line_percent_of_area": null, "strongest_line_efficiency_1e-9_per_cm_per_sr": null, "total_efficiency_1e-9_per_cm_per_sr": null, "lines": [{"frequency_cm-1": 62, "symmetry": "Bg", "area_percent_of_strongest": null, "kinetic_energy_and_motion": "Gd 46%, O 32%, Ge 22%"}, {"frequency_cm-1": 71, "symmetry": "Ag", "area_percent_of_strongest": null, "kinetic_energy_and_motion": "Gd 80%"}, {"frequency_cm-1": 82, "symmetry": "Ag", "area_percent_of_strongest": null, "kinetic_energy_and_motion": "Gd 81%"}, {"frequency_cm-1": 94, "symmetry": "Bg", "area_percent_of_strongest": null, "kinetic_energy_and_motion": "Gd 44%, Ge 29%, O 26%"}, {"frequency_cm-1": 95, "symmetry": "Ag", "area_percent_of_strongest": null, "kinetic_energy_and_motion": "Gd 86%"}, {"frequency_cm-1": 100, "symmetry": "Bg", "area_percent_of_strongest": null, "kinetic_energy_and_motion": "Gd 88%"}, {"frequency_cm-1": 111, "symmetry": "Bg", "area_percent_of_strongest": null, "kinetic_energy_and_motion": "Gd 65%, O 21%"}, {"frequency_cm-1": 112, "symmetry": "Ag", "area_percent_of_strongest": null, "kinetic_energy_and_motion": "Gd 94%"}, {"frequency_cm-1": 119, "symmetry": "Ag", "area_percent_of_strongest": null, "kinetic_energy_and_motion": "Gd 52%, O 36%"}, {"frequency_cm-1": 135, "symmetry": "Ag", "area_percent_of_strongest": null, "kinetic_energy_and_motion": "Gd 96%"}, {"frequency_cm-1": 138, "symmetry": "Bg", "area_percent_of_strongest": null, "kinetic_energy_and_motion": "Gd 61%, Ge 24%, O 16%"}, {"frequency_cm-1": 166, "symmetry": "Ag", "area_percent_of_strongest": null, "kinetic_energy_and_motion": "O 41%, Gd 33%, Ge 26%"}, {"frequency_cm-1": 169, "symmetry": "Bg", "area_percent_of_strongest": null, "kinetic_energy_and_motion": "Gd 65%, O 29%"}, {"frequency_cm-1": 175, "symmetry": "Bg", "area_percent_of_strongest": null, "kinetic_energy_and_motion": "Gd 51%, O 34%, Ge 15%"}, {"frequency_cm-1": 177, "symmetry": "Ag", "area_percent_of_strongest": null, "kinetic_energy_and_motion": "Gd 40%, Ge 35%, O 26%"}, {"frequency_cm-1": 188, "symmetry": "Bg", "area_percent_of_strongest": null, "kinetic_energy_and_motion": "Gd 45%, O 36%, Ge 20%"}, {"frequency_cm-1": 202, "symmetry": "Ag", "area_percent_of_strongest": null, "kinetic_energy_and_motion": "O 47%, Ge 45%; shifts GeO₄ groups"}, {"frequency_cm-1": 212, "symmetry": "Bg", "area_percent_of_strongest": null, "kinetic_energy_and_motion": "Gd 76%, O 18%"}, {"frequency_cm-1": 221, "symmetry": "Ag", "area_percent_of_strongest": null, "kinetic_energy_and_motion": "O 53%, Ge 41%; shifts GeO₄ groups"}, {"frequency_cm-1": 232, "symmetry": "Ag", "area_percent_of_strongest": null, "kinetic_energy_and_motion": "O 88%"}, {"frequency_cm-1": 244, "symmetry": "Bg", "area_percent_of_strongest": null, "kinetic_energy_and_motion": "O 68%, Ge 24%"}, {"frequency_cm-1": 245, "symmetry": "Bg", "area_percent_of_strongest": null, "kinetic_energy_and_motion": "O 61%, Ge 22%, Gd 17%"}, {"frequency_cm-1": 255, "symmetry": "Bg", "area_percent_of_strongest": null, "kinetic_energy_and_motion": "O 79%, Gd 19%; turns GeO₄ groups"}, {"frequency_cm-1": 274, "symmetry": "Ag", "area_percent_of_strongest": null, "kinetic_energy_and_motion": "O 73%, Ge 18%"}, {"frequency_cm-1": 283, "symmetry": "Ag", "area_percent_of_strongest": null, "kinetic_energy_and_motion": "O 90%; stretches Gd–O"}, {"frequency_cm-1": 308, "symmetry": "Bg", "area_percent_of_strongest": null, "kinetic_energy_and_motion": "O 85%; bends GeO₄ groups"}, {"frequency_cm-1": 331, "symmetry": "Bg", "area_percent_of_strongest": null, "kinetic_energy_and_motion": "O 95%; stretches Gd–O"}, {"frequency_cm-1": 334, "symmetry": "Ag", "area_percent_of_strongest": null, "kinetic_energy_and_motion": "O 93%; stretches Gd–O"}, {"frequency_cm-1": 347, "symmetry": "Ag", "area_percent_of_strongest": null, "kinetic_energy_and_motion": "O 92%; bends GeO₄ groups"}, {"frequency_cm-1": 357, "symmetry": "Ag", "area_percent_of_strongest": null, "kinetic_energy_and_motion": "O 90%; bends GeO₄ groups"}, {"frequency_cm-1": 373, "symmetry": "Bg", "area_percent_of_strongest": null, "kinetic_energy_and_motion": "O 95%; bends GeO₄ groups"}, {"frequency_cm-1": 390, "symmetry": "Bg", "area_percent_of_strongest": null, "kinetic_energy_and_motion": "O 79%, Ge 19%; bends GeO₄ groups"}, {"frequency_cm-1": 394, "symmetry": "Ag", "area_percent_of_strongest": null, "kinetic_energy_and_motion": "O 96%; stretches Gd–O"}, {"frequency_cm-1": 400, "symmetry": "Bg", "area_percent_of_strongest": null, "kinetic_energy_and_motion": "O 87%; stretches Gd–O"}, {"frequency_cm-1": 414, "symmetry": "Bg", "area_percent_of_strongest": null, "kinetic_energy_and_motion": "O 90%; stretches Gd–O"}, {"frequency_cm-1": 437, "symmetry": "Ag", "area_percent_of_strongest": null, "kinetic_energy_and_motion": "O 89%; stretches Gd–O"}, {"frequency_cm-1": 452, "symmetry": "Ag", "area_percent_of_strongest": null, "kinetic_energy_and_motion": "O 93%; stretches Gd–O"}, {"frequency_cm-1": 458, "symmetry": "Bg", "area_percent_of_strongest": null, "kinetic_energy_and_motion": "O 88%; bends GeO₄ groups"}, {"frequency_cm-1": 495, "symmetry": "Ag", "area_percent_of_strongest": null, "kinetic_energy_and_motion": "O 96%; stretches Gd–O"}, {"frequency_cm-1": 538, "symmetry": "Bg", "area_percent_of_strongest": null, "kinetic_energy_and_motion": "O 98%; stretches Gd–O"}, {"frequency_cm-1": 670, "symmetry": "Ag", "area_percent_of_strongest": null, "kinetic_energy_and_motion": "O 89%; stretches Ge–O antisymmetrically"}, {"frequency_cm-1": 682, "symmetry": "Bg", "area_percent_of_strongest": null, "kinetic_energy_and_motion": "O 89%; stretches Ge–O antisymmetrically"}, {"frequency_cm-1": 722, "symmetry": "Bg", "area_percent_of_strongest": null, "kinetic_energy_and_motion": "O 85%; stretches Ge–O antisymmetrically"}, {"frequency_cm-1": 752, "symmetry": "Ag", "area_percent_of_strongest": null, "kinetic_energy_and_motion": "O 86%; stretches Ge–O"}, {"frequency_cm-1": 776, "symmetry": "Ag", "area_percent_of_strongest": null, "kinetic_energy_and_motion": "O 84%, Ge 16%; stretches Ge–O antisymmetrically"}, {"frequency_cm-1": 789, "symmetry": "Bg", "area_percent_of_strongest": null, "kinetic_energy_and_motion": "O 98%; stretches Ge–O"}, {"frequency_cm-1": 834, "symmetry": "Ag", "area_percent_of_strongest": null, "kinetic_energy_and_motion": "O 94%; stretches Ge–O"}, {"frequency_cm-1": 844, "symmetry": "Bg", "area_percent_of_strongest": null, "kinetic_energy_and_motion": "O 85%; stretches Ge–O antisymmetrically"}], "optical_modes_by_where_symmetry_allows_them": {"Raman": "24Ag + 24Bg", "infrared": "23Au + 22Bu"}, "mean_electronic_permittivity_in_PBEsol": null}, "structure": {"cell": {"a": 9.333, "b": 7.087, "c": 6.84, "beta": 105}, "sites": [["Gd", "4e", 0.0256, 0.1271, 0.2313], ["Gd", "4e", 0.3672, 0.1356, 0.0448], ["Ge", "4e", 0.3018, 0.5911, 0.0233], ["O", "4e", 0.1099, 0.6349, 0.9928], ["O", "4e", 0.1105, 0.1171, 0.9332], ["O", "4e", 0.2848, 0.0817, 0.3276], ["O", "4e", 0.3908, 0.7034, 0.4939], ["O", "4e", 0.3901, 0.0599, 0.7194]], "relaxed_in": "r²SCAN", "starting_structure": "a calculated one from the Materials Project"}, "ground_state": {"method": "r²SCAN", "program": "dft", "energy_above_hull_meV_per_atom": 0, "magnetic_order": "antiferromagnetic", "kind_of_order_is_decided_in_this_method": false}, "notes_on_the_results": {"notes": ["By the unsettled areas, the line of largest area, at 834 cm⁻¹ and of symmetry Ag, has an efficiency of 107 × 10⁻⁹ per cm and steradian, and 14% of the area of all the lines. Together, they have 794 × 10⁻⁹ per cm and steradian.", "In the vibration at 834 cm⁻¹, with the largest move of an atom taken as 0.1 Å, the first-order changes of length include −0.01 to +0.11 Å for Ge–O (1.71 to 1.79 Å long, and changing most at 1.71) and −0.07 to +0.01 Å for Gd–O (2.27 to 2.56 Å long, and changing most at 2.45).", "A separate calculation of its harmonic spectrum, by frozen waves, found no imaginary mode at its own wavevectors.", "The remaining notes are on the crystal's structure and ground state.", "The magnetic order is undecided, since the lowest states are too close to rank with confidence."]}, "run_times": {"this_property": ["r²SCAN finite-difference Γ-point phonons with their ground state (32 atoms, 24 k-points, spin-polarised): 55 min on 16 vCPUs (AMD EPYC).", "PBEsol single point (32 atoms, 24 k-points, spin-polarised): 56 s on 4 vCPUs (AMD EPYC).", "PBEsol single point (32 atoms, 90 k-points, spin-polarised): 67 s on 16 vCPUs (AMD EPYC).", "PBEsol DFPT Raman tensors and χ⁽²⁾ with their ground state (32 atoms, 18 k-points, 144-point k-mesh for the field's response in a reduced basis, spin-polarised): 95 min on 32 vCPUs (AMD EPYC).", "PBEsol single point with band energies, 2 runs (32 atoms, 90 k-points, spin-polarised): 71 s (bands at 21 k-points) and 72 s (bands at 76 k-points) on 16 vCPUs (AMD EPYC).", "Together these used 66 vCPU-hours."]}}